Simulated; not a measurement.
{"formula": "SrRhGa4", "space_group": "Pmma", "property": "relaxed structure and formation energy", "method": {"name": "r²SCAN", "program": "dft", "known_error": "On alloys and other crystals with few anions or none in our tests, it missed measured formation enthalpies by 0.05 eV per atom and volumes by 1.5% on average. Its competing phases and elements may have used any of our builds. Put on one zero, their energies agreed within 0.13 meV per atom in nine of ten, but about one magnetic run in fifty ended in another state."}, "notes": ["A learned potential took the relaxation's first steps, and DFT finished it. No distortion of lower symmetry was looked for, except any that an order of spins or orbitals brings, so the crystal may be unstable against one.", "The hull is built from a list of measured and predicted phases of these elements, in the same method. Most of those were relaxed by a learned potential and then loosely by DFT, which in a few left the potential's cell as it was.", "In our tests the cohesive energies of 22 transition metals missed by 0.4 eV per atom on average, and a compound carries its elements' errors in proportion.", "The states at the Fermi level are averaged over about 0.1 eV.", "A label such as Ga1 counts that element's sites, in the structure's order.", "The formation energy is relative to fcc Sr (ferromagnetic in r²SCAN, unlike the real metal; the moments lower that metal by about 8 meV per Sr atom), fcc Rh and α-Ga.", "Our list of phases has no other structure of this formula, so none was compared."], "values": {"formation_energy_eV_per_atom": -0.558, "energy_above_hull_meV_per_atom": 41, "cohesive_energy_eV_per_atom": 3.66, "band_gap_eV": 0.0, "states_at_fermi_level_per_eV_per_atom": 0.26, "unenhanced_sommerfeld_coefficient_mJ_per_K2_per_mol_of_atoms": 0.61, "density_g_per_cm3": 6.71, "volume_Å3_per_atom": 19.36, "magnetic_order": "none", "dimensions_of_bonding": 3, "is_polar": false, "nearest_neighbours_Å": {"Rh–Ga": 2.36, "Sr–Rh": 3.12}, "neighbours": {"Sr": "1 Rh at 3.12 Å and 12 Ga at 3.15 to 3.42 Å", "Rh": "8 Ga (2 at 2.36, 4 at 2.63 and 2 at 2.67 Å) and 1 Sr at 3.12 Å", "Ga1": "2 Rh at 2.36 Å (180° apart), 8 Ga (4 at 2.86 and 4 at 2.99 Å) and 2 Sr at 3.42 Å", "Ga2": "2 Rh at 2.67 Å, 8 Ga (4 at 2.86, 2 at 2.90 and 2 at 3.01 Å) and 2 Sr at 3.15 Å [distorted cuboctahedron]", "Ga3": "2 Rh at 2.63 Å (102° apart), 6 Ga at 2.90 to 3.18 Å and 4 Sr (2 at 3.29 and 2 at 3.41 Å)"}, "lowest_mixture_of_other_formulas": [{"formula": "Rh3Ga5", "space_group": "P-1", "share_of_atoms": 0.444, "formation_energy_eV_per_atom": -0.633, "structure_is_from": "the Materials Project"}, {"formula": "SrGa2", "space_group": "P6/mmm", "share_of_atoms": 0.417, "formation_energy_eV_per_atom": -0.602, "structure_is_from": "the Materials Project"}, {"formula": "SrGa4", "space_group": "I4/mmm", "share_of_atoms": 0.139, "formation_energy_eV_per_atom": -0.479, "structure_is_from": "the Materials Project"}], "energy_above_that_mixture_meV_per_atom": 41}, "structure": {"cell": {"a": 7.859, "b": 4.089, "c": 7.232}, "sites": [["Sr", "2e", 0.25, 0, 0.3871], ["Rh", "2e", 0.25, 0, 0.8183], ["Ga", "2a", 0, 0, 0], ["Ga", "2f", 0.25, 0.5, 0.0558], ["Ga", "4j", 0.0658, 0.5, 0.7077]], "relaxed_in": "r²SCAN", "before_relaxation": {"source": "a calculated one from the Alexandria database", "space_group": "Pmma", "cell": {"a": 7.916, "b": 4.107, "c": 7.327}, "sites": [["Sr", "2e", 0.25, 0, 0.3837], ["Rh", "2e", 0.25, 0, 0.8152], ["Ga", "2a", 0, 0, 0], ["Ga", "2f", 0.25, 0.5, 0.0534], ["Ga", "4j", 0.0659, 0.5, 0.6981]]}}, "notes_on_the_results": {"notes": ["The relaxed crystal is itself among the listed phases, one from Alexandria.", "No lower state came from starting with parallel or opposed spins."]}, "run_times": {"relaxation_and_ground_state": ["The learned potential PET-MAD, first guess at the structure, which DFT may not use (12 atoms): 11 s on 4 vCPUs (Intel Xeon).", "r²SCAN single point, 7 runs (12 atoms): from 14 s (160 k-points, light settings) to 38 s (160 k-points, spin-polarised, light settings) on 4 vCPUs (AMD EPYC), summing to 2.7 min.", "r²SCAN single point, 4 runs (24 atoms, spin-polarised, light settings): from 15 s (96 k-points) to 18 s (80 k-points) on 16 vCPUs (AMD EPYC), summing to 66 s.", "r²SCAN relaxation, 2 runs (12 atoms): 16 s (360 k-points, 4 steps) and 17 s (168 k-points, 7 steps) on 16 vCPUs (AMD EPYC).", "r²SCAN single point with band energies (12 atoms, 192 k-points, bands at 184 k-points): 12 s on 16 vCPUs (AMD EPYC).", "Together these used 41 vCPU-minutes."]}}